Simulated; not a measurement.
{"formula": "In2(O2)F6", "space_group": "Fmmm", "property": "band gap and magnetic moments under pressure", "method": {"name": "r²SCAN+rVV10, from cells of slightly less and more volume with the shape and atoms relaxed, at 0 K", "program": "dft", "known_error": "In our tests of r²SCAN on nine mostly stiff crystals without moments, the gap's dE/d ln V was on average 1.0 eV from the measured one and its dE/dP 7 meV per GPa, though a soft crystal's error per GPa can be many times that, and those tests say nothing of a magnet's slopes."}, "notes": ["Its molecules, chains or layers are only weakly bound to one another, so the modulus, and any slope per GPa, is rough.", "The remaining notes are on the crystal's structure and ground state.", "Where the moments lie on non-metals, the gap in r²SCAN+rVV10 can be far narrower than a hybrid functional's.", "r²SCAN+rVV10 can choose the wrong magnetic order, or give one to a crystal that really has none."], "caution": "Some of these results are doubtful; see the notes after them.", "values": {"gap_slope_with_pressure_meV_per_GPa": 180, "gap_slope_with_log_volume_eV": -1.15, "least_direct_gap_slope_with_log_volume_eV": -0.99, "log_moment_slope_with_log_volume": 0.01, "hydrostatic_bulk_modulus_GPa": 6.4}, "structure": {"cell": {"a": 6.527, "b": 8.291, "c": 12.473}, "sites": [["In", "8f", 0.25, 0.25, 0.25], ["O", "8g", 0.0923, 0, 0], ["F", "8d", 0.25, 0, 0.25], ["F", "16m", 0, 0.2431, 0.3545]], "relaxed_in": "r²SCAN+rVV10", "starting_structure": "a calculated one from the Alexandria database"}, "ground_state": {"method": "r²SCAN+rVV10", "program": "dft", "energy_above_hull_meV_per_atom": 91, "band_gap_eV": 2.76, "magnetic_order": "ferromagnetic", "kind_of_order_is_decided_in_this_method": false}, "notes_on_the_results": {"notes": ["With 2% less and more volume (steps of 0.02 in ln V), and the shape and atoms relaxed, in the same magnetic order, the pressure changes by +0.14 and −0.12 GPa, which is a bulk modulus of 6.4 GPa. Each 1% of volume changes a by 0.04%, b by 0.00% and c by 0.96%.", "The r²SCAN+rVV10 gap changes by +24 meV when squeezed and by −22 meV when stretched, so dE/d ln V is −1.15 eV and dE/dP is 180.4 meV per GPa.", "The least direct gap changes by +21 meV when squeezed and by −19 meV when stretched, so its dE/d ln V is −0.99 eV and its dE/dP is 154.9 meV per GPa.", "The integral of the spin density's size, which is 0.21 μB per atom, changes by −0.01% when squeezed and by +0.01% when stretched, so d ln m/d ln V is 0.01. The net moment doesn't change.", "In this method a strain lowers the structure's energy, so it is mechanically unstable, and these results are for it with its symmetry kept.", "A slope of under 1 eV in the volume is within the method's error, so even its sign is unsure.", "The remaining notes are on the crystal's structure and ground state.", "The magnetic order is undecided, since the lowest states are too close to rank with confidence."]}, "run_times": {"this_property": ["r²SCAN+rVV10 relaxation in a fixed cell, 6 runs (10 atoms, 245 k-points, spin-polarised): from 9 s (1 step) to 20 s (4 steps) on 16 vCPUs (Intel Xeon), summing to 88 s.", "r²SCAN+rVV10 single point with band energies, 3 runs (10 atoms, 245 k-points, spin-polarised): from 8 s (bands at 32 k-points) to 13 s (bands at 54 k-points) on 16 vCPUs (Intel Xeon), summing to 34 s.", "Together these used 33 vCPU-minutes."]}}